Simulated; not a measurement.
{"step": "C2H2* → CHC* + H*", "face": "η₂-CuAl(001)", "about": "Part of a network of reactions for the thermal atomic layer deposition of CuAl on itself. The slab was cut from the crystal at rev-vdW-DF2's lattice (a = 12.064, b = 4.085, c = 6.914 Å), and is 11.3 Å thick, with its lowest 70% of atoms held and Al and Cu outermost. That cell is monoclinic, with β = 124.9°. In rev-vdW-DF2 it had the lowest surface energy of 43 endings of 6 low-index faces that aren't polar, each in its smallest cell, at chemical potentials midway between those of the film's equilibria with its two neighbouring solids. In rev-vdW-DF2's tests of this slab with Cl, CO and an adatom, a finer k-mesh than the energies' moved an energy of adsorption by up to 0.02 eV (1.6%), a wider cell (where the site was the same) by 0.01 eV (1.1%), and more held layers by 0.05 eV (3.6%), where the percentages are of those energies' mean size. The film is taken to be this form of the crystal, though it may grow in another, or be amorphous.", "method": "Plane-wave PAW DFT in our DFT code. rev-vdW-DF2 made the structures and vibrations, from starts that learned potentials proposed, and r²SCAN+rVV10, optB88-vdW and RPBE are single points on those structures. optB88-vdW is close kin to rev-vdW-DF2, so their agreement shows little, and RPBE has no dispersion, so it binds large fragments too weakly. A star marks what is adsorbed. Each fragment is alone in its cell on a clean face, where a film that grows is crowded and rough. Energies are electronic, with no zero-point energy unless they say so. The slab is Al60Cu55, with its lowest 80 atoms held, in a cell of 1.23 nm² by 27.5 Å, with a dipole correction. Its k-mesh is 2×2 shifted for structures and 3×3 shifted for energies, which are extrapolated from a Gaussian smearing of 0.2 eV. Each energy had a search for lower electronic states. rev-vdW-DF2's also tested for a magnet, and the other methods have spin only where it found one. Wavenumbers are with the slab held still, so by the reduced mass the stretch of a bond to one of its atoms is too low, by up to about half where that atom is much the lighter. Reactants and products are each at their lowest found, and apart, from runs that aren't among those timed here. Free molecules and solids were relaxed in rev-vdW-DF2 too, in cells and meshes of their own, and each method has one cutoff for them and the slab. Atoms count as bonded within 1.22 times the sum of their covalent radii plus 0.1 Å, and hollows of different stacking aren't told apart.", "search": "The learned potential PET-MAD began 18 scans and 40 guesses with the bonds half made, and refined the lowest, which it also tried at 24 other places. Another learned potential climbed from 32 copies of the lowest tops. DFT tried 3 of the lowest paths, and a lower one may exist. Moves between sites and conformers are taken to be faster than the step. One calculator jumped between all these structures, which is the likely cause of any warning on its trajectory's energy.", "known_errors": ["Against 15 barriers of small molecules on Ru, Rh, Ir and NiAl, derived from measurements (three are those of functionals that match molecular beams, one of them RPBE), the mean absolute error was 0.41 eV (46% of the mean size) in rev-vdW-DF2, 0.50 (55%) in r²SCAN+rVV10, 0.35 (39%) in optB88-vdW and 0.16 (18%) in RPBE. On average rev-vdW-DF2 put the 7 from the gas 0.56 eV (77%) too low, the 5 splittings on the surface 0.29 eV (31%) too low and the 3 recombinations 0.28 eV (22%) too high. In rev-vdW-DF2, 29 differences between them of over 0.2 eV (0.87 on average) were 58% off, and 86% had the right sign. So rev-vdW-DF2 missed our pass mark (0.2 eV and 25%, with differences under 50% off and 85% right in sign). RPBE met it. Trends between faces are barely tested. No measured case had a halogen, a precursor or a large ligand, or was on Mo or a silicide.", "A random 162 steps were searched again on PET-MAD alone, about three times as hard and from another seed. In rev-vdW-DF2 its top was over 0.1 eV lower (about 14% of a typical barrier) in 24, and that much higher in 11. Only 10 of the lower ones were converged saddles that lead to the products, and those were at most 0.5 eV lower.", "As a test of the program alone, VASP made r²SCAN+rVV10 single points on the same structures for 1099 steps of smaller fragments without spin. Its barriers differed from our DFT code's by a mean 0.004 eV (0.6% of their mean size), and by at most 0.03."], "outcome": "The top is a saddle that was converged on DFT's forces, with a negative curvature along its mode. DFT relaxations from its two sides gave the structures before and after it. Those could stop at 0.05 eV/Å, so either may be a shelf and no true minimum.", "top_above_the_reactants_eV": {"rev-vdW-DF2": 1.56, "r²SCAN+rVV10": 1.57, "optB88-vdW": 1.65, "RPBE": 1.8, "range": "0.24 eV, 15% of their mean size (0.09 eV without RPBE)"}, "top_above_the_free_molecule_eV": {"rev-vdW-DF2": -0.5, "r²SCAN+rVV10": -0.5, "optB88-vdW": -0.52, "RPBE": 0.22, "range": "0.74 eV, 170% of their mean size (0.02 eV without RPBE)", "signs": "differ, but only by RPBE's"}, "reaction_energy_eV": {"rev-vdW-DF2": 0.93, "r²SCAN+rVV10": 0.93, "optB88-vdW": 0.89, "RPBE": 0.95, "range": "0.06 eV, 6% of their mean size (0.04 eV without RPBE)", "signs": "agree"}, "rates": {"about": "By transition-state theory, at kT/h over the highest in free energy of the top and the two sides, with no tunnelling, diffusion or count of equivalent paths. Where two fragments meet, a constant is per site, and is to be multiplied by both coverages. The adsorbate's atoms vibrate harmonically on a rigid slab, with imaginary modes and those under 50 cm⁻¹ raised to that, which understates the entropy of what is loosely bound.", "°C": [200, 300, 400], "forward": {"rev-vdW-DF2_zero_point_change_to_the_top_eV": -0.17, "rev-vdW-DF2_prefactor_over_the_top_at_300_°C_per_s": "4.9e+12", "log10_rate_constant_per_s": {"rev-vdW-DF2": [-2.2, 0.5, 2.3], "r²SCAN+rVV10": [-2.3, 0.4, 2.3], "optB88-vdW": [-3.2, -0.3, 1.6], "RPBE": [-4.8, -1.7, 0.5], "range": [2.6, 2.2, 1.8], "range_without_RPBE": [1.0, 0.8, 0.7]}}, "backward": {"rev-vdW-DF2_zero_point_change_to_the_top_eV": -0.01, "rev-vdW-DF2_prefactor_over_the_top_at_300_°C_per_s": "1.2e+12", "log10_rate_constant_per_s": {"rev-vdW-DF2": [5.5, 6.6, 7.4], "r²SCAN+rVV10": [5.4, 6.5, 7.3], "optB88-vdW": [4.2, 5.5, 6.4], "RPBE": [3.1, 4.7, 5.7], "range": [2.4, 1.9, 1.7], "range_without_RPBE": [1.3, 1.1, 1.0]}}, "from_the_gas": {"about": "Of an ideal gas that is trapped at every collision, and then either leaves or takes this step, on 15 sites a nm².", "collisions_per_site_and_s_at_10_Pa": [16000.0, 14000.0, 13000.0], "log10_chance_per_collision": {"rev-vdW-DF2": [0.0, 0.0, -0.1], "r²SCAN+rVV10": [0.0, 0.0, -0.1], "optB88-vdW": [0.0, 0.0, 0.0], "RPBE": [-5.1, -4.8, -4.6], "range": [5.1, 4.8, 4.6], "range_without_RPBE": [0.0, 0.0, 0.1]}}}, "in_rev-vdW-DF2": {"apart": {"C2H2*": "C to 1 Al (×2)", "CHC*": "C to 2 Al; C to 1 Al", "H*": "H to 1 Al"}, "along_the_path": {"before": {"eV_against_the_top_on_the_structures_mesh": -1.32, "parting_C1–H2_Å": 1.1, "bonded": "C to 2 Al; C to 1 Al and 1 Cu"}, "top": {"eV_against_the_top_on_the_structures_mesh": 0.0, "parting_C1–H2_Å": 1.67, "bonded": "C to 1 Al and 2 Cu; H to 1 Al; C to 1 Al and 1 Cu"}, "after": {"eV_against_the_top_on_the_structures_mesh": -0.44, "parting_C1–H2_Å": 2.76, "bonded": "C to 1 Al and 2 Cu; H to 1 Al; C to 1 Al and 1 Cu"}}, "at_the_top": {"bonds_to_the_slab_Å": {"C1–Al(s)": [1.95], "C1–Cu(s)": [2.17, 2.31], "H2–Al(s)": [1.68], "C3–Al(s)": [1.96], "C3–Cu(s)": [2.11]}, "own_bonds_Å": {"C1–C3": 1.4, "C3–H4": 1.1}, "bader_charge_e": -2.17, "bader_charges_e": {"C1": -0.93, "H2": -0.5, "C3": -0.79, "H4": 0.04}, "work_function_eV": {"clean": 4.09, "with_it": 4.24}, "d_band_centre_of_the_bonded_atoms_when_clean_eV": -3.59, "largest_move_of_a_slab_atom_Å": 0.37, "wavenumbers_cm-1": "821i 210 312 363 466 534 642 703 1022 1211 1488 2980", "structure_Å": "C1 0.00 0.00 0.93; H2 0.80 1.35 1.50; C3 0.58 -1.15 1.48; H4 0.41 -1.46 2.52; Cu(s) 0.42 -0.01 -1.20; Cu(s) -0.67 -2.01 0.01; Al(s) -1.75 0.49 0.23; Al(s) 1.56 1.92 0.12; Al(s) 1.95 -1.77 0.22"}}, "notes": ["No barrier was sought between the gas and its adsorbed state."], "run_times": ["a search for a fragment's poses with the learned potential PET-MAD (119 atoms): 329 s on 16 vCPUs (Intel Xeon).", "a search for a step's saddles with the learned potential PET-MAD (119 atoms): 511 s on 16 vCPUs (AMD EPYC).", "rev-vdW-DF2 search for a saddle and its ends in our DFT code, with the learned potential PET-MAD choosing the steps (119 atoms): 4,751 s on 16 vCPUs (Intel Xeon).", "rev-vdW-DF2 relaxation of a slab in our DFT code (115 atoms): 109 s on 16 vCPUs (Intel Xeon).", "rev-vdW-DF2 single point on a slab in our DFT code, with a search for lower electronic states, 3 runs (115 to 119 atoms): 61 to 696 s each on 16 vCPUs (AMD EPYC, Intel Xeon).", "r²SCAN+rVV10 single point on a slab in our DFT code, with a search for lower electronic states, 2 runs (115 to 119 atoms): 171 to 457 s each on 16 vCPUs (AMD EPYC).", "optB88-vdW single point on a slab in our DFT code, with a search for lower electronic states, 2 runs (115 to 119 atoms): 106 to 266 s each on 16 vCPUs (Intel Xeon).", "RPBE single point on a slab in our DFT code, with a search for lower electronic states, 2 runs (115 to 119 atoms): 43 to 68 s each on 16 vCPUs (AMD EPYC).", "searches for saddles and their ends with a learned potential, and not DFT (119 atoms): 15 s on one shared H100.", "rev-vdW-DF2 force constants of an adsorbate by finite differences in our DFT code (119 atoms): 1,557 s on 16 vCPUs (Intel Xeon)."]}